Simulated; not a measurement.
{"formula": "Ba5Ge2Si", "space_group": "I4/mcm", "property": "relaxed structure and formation energy", "method": {"name": "r²SCAN", "program": "dft", "known_error": "On alloys and other crystals with few anions or none in our tests, it missed measured formation enthalpies by 0.05 eV per atom and volumes by 1.5% on average. Its competing phases and elements may have used any of our builds. Put on one zero, their energies agreed within 0.13 meV per atom in nine of ten, but about one magnetic run in fifty ended in another state."}, "notes": ["A learned potential took the relaxation's first steps, and DFT finished it. No distortion of lower symmetry was looked for, except any that an order of spins or orbitals brings, so the crystal may be unstable against one.", "The hull is built from a list of measured and predicted phases of these elements, in the same method. Most of those were relaxed by a learned potential and then loosely by DFT, which in a few left the potential's cell as it was.", "The states at the Fermi level are averaged over about 0.1 eV.", "A label such as Ba1 counts that element's sites, in the structure's order.", "The formation energy is relative to bcc Ba, diamond Ge and diamond Si.", "Our list of phases has no other structure of this formula, so none was compared."], "structure": {"cell": {"a": 8.578, "c": 16.509}, "sites": [["Ba", "4c", 0, 0, 0], ["Ba", "16l", 0.1827, 0.6827, 0.1417], ["Ge", "8h", 0.3934, 0.8934, 0], ["Si", "4a", 0, 0, 0.25]], "relaxed_in": "r²SCAN", "before_relaxation": {"source": "a calculated one from the Alexandria database", "space_group": "I4/mcm", "cell": {"a": 8.571, "c": 16.761}, "sites": [["Ba", "4c", 0, 0, 0], ["Ba", "16l", 0.1815, 0.6815, 0.1435], ["Ge", "8h", 0.3929, 0.8929, 0], ["Si", "4a", 0, 0, 0.25]]}}, "values": {"formation_energy_eV_per_atom": -0.562, "energy_above_hull_meV_per_atom": 50, "cohesive_energy_eV_per_atom": 3.39, "band_gap_eV": 0.0, "states_at_fermi_level_per_eV_per_atom": 0.35, "unenhanced_sommerfeld_coefficient_mJ_per_K2_per_mol_of_atoms": 0.82, "density_g_per_cm3": 4.7, "volume_Å3_per_atom": 37.96, "magnetic_order": "none", "dimensions_of_bonding": 3, "is_polar": false, "nearest_neighbours_Å": {"Ge–Ge": 2.59, "Ba–Ge": 3.47, "Ba–Si": 3.61}, "neighbours": {"Ba1": "4 Ge at 3.50 Å, 8 Ba at 3.92 Å and 2 Si at 4.13 Å", "Ba2": "3 Ge at 3.47 Å, 2 Si at 3.61 Å and 8 Ba (3 at 3.92 to 3.93 and 5 at 4.43 to 4.44 Å)", "Ge": "1 Ge at 2.59 Å and 8 Ba (6 at 3.47 and 2 at 3.50 Å)", "Si": "10 Ba (8 at 3.61 and 2 at 4.13 Å)"}, "lowest_mixture_of_other_formulas": [{"formula": "Ba2Ge", "space_group": "Pnma", "share_of_atoms": 0.75, "formation_energy_eV_per_atom": -0.64, "structure_is_from": "the Materials Project"}, {"formula": "BaSi", "space_group": "Cmcm", "share_of_atoms": 0.25, "formation_energy_eV_per_atom": -0.531, "structure_is_from": "the Materials Project"}], "energy_above_that_mixture_meV_per_atom": 50}, "notes_on_the_results": {"notes": ["No moments survive from a start with parallel spins."]}, "run_times": {"relaxation_and_ground_state": ["The learned potential PET-MAD, first guess at the structure, which DFT may not use (16 atoms): 17 s on 4 vCPUs (AMD EPYC).", "r²SCAN single point, 2 runs (16 atoms): 15 s (75 k-points, light settings) and 17 s (16 k-points, spin-polarised) on 4 vCPUs (AMD EPYC).", "r²SCAN single point (16 atoms, 75 k-points, spin-polarised, light settings): 9 s on 16 vCPUs (AMD EPYC).", "r²SCAN relaxation, 2 runs (16 atoms): 7 s (147 k-points, 2 steps) and 16 s (75 k-points, 5 steps) on 16 vCPUs (AMD EPYC).", "r²SCAN single point with band energies (16 atoms, 75 k-points, bands at 61 k-points): 19 s on 16 vCPUs (AMD EPYC).", "Together these used 17 vCPU-minutes."]}}